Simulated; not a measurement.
{"formula": "Ca4GeN4", "space_group": "P2_1/c", "property": "effective masses", "method": {"name": "r²SCAN without spin–orbit coupling or phonons, as the bare bands' conductivity masses, averaged over each edge's carriers at 300 K", "program": "The DFT code and BoltzTraP2 26.3.1", "known_error": "We have no test on bands as narrow as its holes', whose masses depend strongly on the functional, and whose real carriers often hop as small polarons, while in our tests the electrons' masses of 12 semiconductors were 8% off HSE06's."}, "notes": ["A carrier's mass is the harmonic mean over directions.", "The distance to the next band is the least at one k-point, among the states within 0.1 eV of the edge.", "The remaining notes are on the crystal's structure and ground state.", "The gap in r²SCAN is typically 20 to 30% too narrow, by our tests."], "structure": {"cell": {"a": 9.232, "b": 6.027, "c": 11.107, "beta": 116.35}, "sites": [["Ca", "4e", 0.0476, 0.0766, 0.3793], ["Ca", "4e", 0.155, 0.0837, 0.1547], ["Ca", "4e", 0.3533, 0.656, 0.2303], ["Ca", "4e", 0.4222, 0.2443, 0.4557], ["Ge", "4e", 0.2304, 0.6405, 0.4473], ["N", "4e", 0.0884, 0.7466, 0.5144], ["N", "4e", 0.1643, 0.0846, 0.8135], ["N", "4e", 0.3024, 0.612, 0.8839], ["N", "4e", 0.4036, 0.5188, 0.6096]], "relaxed_in": "r²SCAN", "starting_structure": "a measured one from the Crystallography Open Database"}, "values": {"electron_mass_mₑ": 0.41, "electron_masses_by_direction_mₑ": {"at 12° from c": 0.35, "along b": 0.43, "at 12° from the normal to the bc plane": 0.48}, "electron_density_of_states_mass_mₑ": 0.4, "effective_density_of_conduction_states_at_300_K_per_cm3": 6.3e+18, "conduction_bottom_at": "Γ", "distance_to_the_next_conduction_band_eV": 0.99, "hole_mass_mₑ": 4.3, "hole_masses_by_direction_mₑ": {"along b": 3.4, "at 8° from c": 3.6, "at 8° from the normal to the bc plane": 8.0}, "hole_density_of_states_mass_mₑ": 4.7, "effective_density_of_valence_states_at_300_K_per_cm3": 2.6e+20, "valence_top_at": "Γ", "distance_to_the_next_valence_band_eV": 0.0}, "ground_state": {"method": "r²SCAN", "program": "dft", "energy_above_hull_meV_per_atom": 0, "magnetic_order": "none"}, "run_times": {"this_property": ["r²SCAN single point with band energies, 6 runs (36 atoms, 16 k-points): from 16 s (bands at 33 k-points) to 67 s (bands at 320 k-points) on 16 vCPUs (AMD EPYC), summing to 4.4 min.", "BoltzTraP2, band interpolation and Boltzmann transport (36 atoms, 12 bands, 483 irreducible k-points): 15 s on 4 vCPUs (Intel Xeon).", "Together these used 71 vCPU-minutes."]}}